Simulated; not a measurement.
{"formula": "Y2Pd5Pt5", "space_group": "Pmmm", "property": "orbital make-up of the electronic states", "method": {"name": "r²SCAN, with Löwdin's projections of the states", "program": "our DFT code", "known_error": "In our tests on 61 crystals, our DFT code and VASP agreed within 0.05 eV on a centre and 1 point on a share nine times in ten, but another choice of orbitals often changes a share by 10 to 60% of itself, and typically moves a centre by 0.1 eV, or by 0.3 for an early metal's d and 0.7 for a metal's p."}, "notes": ["Our DFT code projects the states on free atoms' orbitals, made orthogonal by Löwdin's method, and our own script averages over energy, so counts and shares are approximate.", "A shell's centre is the mean energy of the middle 80% of its filled states, over all its element's atoms, and its marks are the means around their 10% and 90% points. Its count includes its share of the bonds, so a formally empty shell has one too.", "Energies are from the Fermi level, and states are counted down to −12 eV, or −17 for Y 4d. A shell may have gaps between its marks, so its centre is a mean and needn't be a level. Weight in a distant band can pull a mark far out, and the centre too.", "Densities of states are of both spins, and are converged to about 5%, except beside narrow peaks and in dips. Those at the Fermi level are averaged over about 0.1 eV, so beside a steep edge they take in its tail.", "The rest of the states lies in shells that aren't named, such as most elements' outer s, or in no orbital, as between the atoms. Most metals' empty p shells aren't projected on, so their neighbours' counts and shares take in part of that weight.", "The d shell of Y is wide enough to take in part of the neighbours' states, so its weight in the filled states and at the Fermi level can be too high.", "These states are calculated without spin–orbit coupling, which would split Pt 5d."], "values": {"filled_shells": {"Y 4d": {"electrons_per_atom": 1.7, "centre_eV": -3.01, "lower_mark_eV": -5.4, "upper_mark_eV": -0.9}, "Pd 4d": {"electrons_per_atom": 9.3, "centre_eV": -2.99, "lower_mark_eV": -5.1, "upper_mark_eV": -1.1}, "Pt 5d": {"electrons_per_atom": 9.0, "centre_eV": -3.36, "lower_mark_eV": -5.6, "upper_mark_eV": -1.0}}, "states_at_the_fermi_level_per_eV_per_atom": 0.77, "mean_states_per_eV_per_atom_in_ranges_from_the_fermi_level": {"−1.5 to 0 eV": 1.0, "−0.3 to 0 eV": 0.71, "0 to 0.3 eV": 0.67, "0 to 1.5 eV": 0.46}, "shares_at_the_fermi_level_percent": {"Pt 5d": 46, "Pd 4d": 37, "Y 4d": 4, "the rest": 12}, "states_at_the_fermi_level_per_eV_per_atom_of_its_element": {"Y 4d": 0.21, "Pd 4d": 0.69, "Pt 5d": 0.86}}, "structure": {"cell": {"a": 4.459, "b": 5.274, "c": 9.108}, "sites": [["Y", "1a", 0, 0, 0], ["Y", "1g", 0, 0.5, 0.5], ["Pd", "1d", 0.5, 0, 0.5], ["Pd", "2q", 0, 0, 0.3316], ["Pd", "2r", 0, 0.5, 0.1667], ["Pt", "1f", 0.5, 0.5, 0], ["Pt", "4v", 0.5, 0.2491, 0.2496]], "relaxed_in": "r²SCAN", "starting_structure": "a calculated one from the Alexandria database"}, "ground_state": {"method": "r²SCAN", "program": "our DFT code", "energy_above_hull_meV_per_atom": 40, "magnetic_order": "none"}, "notes_on_the_results": {"notes": ["Within 1.5 eV of the Fermi level the density of states, per eV and atom and averaged over about 0.1 eV, is highest (2.28) at the lower end of that range. Within 1.5 eV of the Fermi level it is lowest (0.33) at +0.95 eV."]}, "run_times": {"this_property": ["Our DFT code, r²SCAN single point with density of states (12 atoms, 224 k-points, 1,560-point k-mesh for the density of states): 63 s on 16 vCPUs (Intel Xeon)."]}}